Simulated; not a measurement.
{"formula": "Hf2PtAu6", "space_group": "C2/m", "property": "relaxed structure and formation energy", "method": {"name": "r²SCAN", "program": "our DFT code", "known_error": "On alloys and other crystals with few anions or none in our tests, it missed measured formation enthalpies by 0.05 eV per atom and volumes by 1.5% on average. Its competing phases and elements may have used any of our builds. Put on one zero, their energies agreed within 0.13 meV per atom in nine of ten, but about one magnetic run in fifty ended in another state."}, "notes": ["A learned potential took the relaxation's first steps, and DFT finished it. No distortion of lower symmetry was looked for, except any that an order of spins or orbitals brings, so the crystal may be unstable against one.", "The values with spin–orbit coupling rest on a further run, with no atom moved. All the others leave it out. In our tests on six compounds, our DFT code and VASP differed by 0.01 eV per atom on average in the coupling's effect on the formation energy.", "The hull is built from a list of measured and predicted phases of these elements, in the same method. Most of those were relaxed by a learned potential and then loosely by DFT, which in a few left the potential's cell as it was.", "In our tests the cohesive energies of 22 transition metals missed by 0.4 eV per atom on average, and a compound carries its elements' errors in proportion.", "The states at the Fermi level are averaged over about 0.1 eV.", "A label such as Au1 counts that element's sites, in the structure's order.", "The formation energy is relative to hcp Hf, fcc Pt and fcc Au.", "Our list of phases has no other structure of this formula, so none was compared."], "structure": {"cell": {"a": 13.229, "b": 3.813, "c": 6.994, "beta": 114.3}, "sites": [["Hf", "4i", 0.4414, 0, 0.6829], ["Pt", "2a", 0, 0, 0], ["Au", "4i", 0.1057, 0, 0.6639], ["Au", "4i", 0.2228, 0, 0.3342], ["Au", "4i", 0.3373, 0, 0.0019]], "relaxed_in": "r²SCAN", "before_relaxation": {"source": "a calculated one from the Alexandria database", "space_group": "C2/m", "cell": {"a": 13.337, "b": 3.83, "c": 7.057, "beta": 114.08}, "sites": [["Hf", "4i", 0.4417, 0, 0.6838], ["Pt", "2a", 0, 0, 0], ["Au", "4i", 0.1054, 0, 0.6624], ["Au", "4i", 0.2231, 0, 0.3346], ["Au", "4i", 0.3374, 0, 0.002]]}}, "values": {"formation_energy_eV_per_atom": -0.47, "energy_above_hull_meV_per_atom": 100, "cohesive_energy_eV_per_atom": 4.8, "band_gap_eV": 0.0, "states_at_fermi_level_per_eV_per_atom": 0.36, "unenhanced_sommerfeld_coefficient_mJ_per_K2_per_mol_of_atoms": 0.85, "density_g_per_cm3": 17.91, "volume_Å3_per_atom": 17.86, "magnetic_order": "none", "formation_energy_with_spin_orbit_eV_per_atom": -0.485, "band_gap_with_spin_orbit_eV": 0.0, "states_at_fermi_level_with_spin_orbit_per_eV_per_atom": 0.36, "dimensions_of_bonding": 3, "is_polar": false, "nearest_neighbours_Å": {"Hf–Pt": 2.78, "Au–Au": 2.79, "Hf–Au": 2.85}, "neighbours": {"Hf": "2 Pt at 2.78 Å, 9 Au at 2.85 to 3.07 Å and 1 Hf at 3.49 Å", "Pt": "4 Hf at 2.78 Å and 8 Au (4 at 2.88, 2 at 2.91 and 2 at 3.19 Å) [cuboctahedron]", "Au1": "7 Au at 2.79 to 3.26 Å, 4 Hf at 2.94 Å and 1 Pt at 3.19 Å [cuboctahedron]", "Au2": "3 Hf (2 at 2.86 and 1 at 2.92 Å), 8 Au at 2.86 to 3.26 Å and 1 Pt at 2.91 Å [cuboctahedron]", "Au3": "2 Hf at 2.85 and 3.07 Å, 8 Au at 2.87 to 3.25 Å and 2 Pt at 2.88 Å [cuboctahedron]"}, "shortest_distances_of_other_pairs_Å": {"Pt–Pt": 3.81}, "lowest_mixture_of_other_formulas": [{"formula": "HfAu4", "space_group": "Pnma", "share_of_atoms": 0.778, "formation_energy_eV_per_atom": -0.433, "structure_is_by_analogy": true}, {"formula": "HfPtAu", "space_group": "P4/nmm", "share_of_atoms": 0.133, "formation_energy_eV_per_atom": -0.979, "structure_is_from": "OQMD"}, {"formula": "HfPt3", "space_group": "P6_3/mmc", "share_of_atoms": 0.089, "formation_energy_eV_per_atom": -1.15, "structure_is_from": "the Materials Project"}], "energy_above_that_mixture_meV_per_atom": 100}, "notes_on_the_results": {"notes": ["No lower state came from starting with parallel or opposed spins."]}, "run_times": {"relaxation_and_ground_state": ["The learned potential PET-MAD, first guess at the structure, which DFT may not use (9 atoms): 11 s on 4 vCPUs (AMD EPYC).", "Our DFT code, r²SCAN single point, 8 runs (9 atoms): from 10 s (200 k-points, light settings) to 26 s (200 k-points, spin-polarised, light settings) on 4 vCPUs (Intel Xeon), summing to 2.1 min.", "Our DFT code, r²SCAN single point, 5 runs: from 12 s (9 atoms, 560 k-points) to 72 s (18 atoms, 120 k-points, spin-polarised, light settings) on 16 vCPUs (Intel Xeon), summing to 3.1 min.", "Our DFT code, r²SCAN relaxation, 2 runs (9 atoms): 15 s (270 k-points, 7 steps) and 22 s (560 k-points, 5 steps) on 16 vCPUs (Intel Xeon).", "Our DFT code, r²SCAN single point with band energies (9 atoms, 300 k-points, bands at 424 k-points): 33 s on 16 vCPUs (Intel Xeon).", "Our DFT code, r²SCAN single point with density of states (9 atoms, 135 k-points, 1,080-point k-mesh for the density of states): 11 s on 16 vCPUs (Intel Xeon).", "Our DFT code, r²SCAN+SOC single point with density of states (9 atoms, 135 k-points, 1,080-point k-mesh for the density of states): 64 s on 16 vCPUs (Intel Xeon).", "Together these used 97 vCPU-minutes."]}}